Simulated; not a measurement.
{"formula": "Hf3VMn8", "space_group": "P3m1", "property": "altermagnetism and spin splitting", "method": {"name": "r²SCAN", "program": "dft", "known_error": "Its classing of a given order agreed with a second analysis for all 137 antiferromagnets in our tests, so it is as sure as the calculated order and structure."}, "notes": ["The values leave out spin–orbit coupling.", "The remaining notes are on the crystal's structure and ground state.", "r²SCAN can give a metal moments that are too large, or that the real one lacks, and can choose the wrong order.", "r²SCAN's large moments on Mn made several metals' volumes over 5% too large in our tests."], "caution": "The crystal's structure or ground state is in some doubt; see the notes after the results.", "values": {"is_altermagnet": false, "largest_spin_moment_within_a_sphere_μB": 3.18}, "structure": {"cell": {"a": 5.116, "c": 8.171}, "sites": [["Hf", "1a", 0, 0, 0], ["Hf", "1a", 0, 0, 0.3682], ["Hf", "1b", "1/3", "2/3", 0.5137], ["V", "1b", "1/3", "2/3", 0.8719], ["Mn", "1c", "2/3", "1/3", 0.4379], ["Mn", "1c", "2/3", "1/3", 0.9365], ["Mn", "3d", 0.4952, 0.5048, 0.1848], ["Mn", "3d", 0.8376, 0.1624, 0.6899]], "relaxed_in": "r²SCAN", "starting_structure": "a calculated one, made by putting other elements into a structure from the Materials Project or the Crystallography Open Database and relaxing it with the learned potential PET-OMat"}, "ground_state": {"method": "r²SCAN", "program": "dft", "energy_above_hull_meV_per_atom": 49, "magnetic_order": "antiferromagnetic"}, "notes_on_the_results": {"notes": ["In the calculated order, spins are opposed in 2/3 of the Mn3–Mn3 pairs at 2.48 Å and in 2/3 of the Mn4–Mn4 pairs at 2.49 Å. An element's sites are numbered as they come in the structure. The real crystal's pattern can be another.", "It isn't an altermagnet, since a translation takes one spin's atoms to the other's, which makes the two spins' bands the same at every k-point. None of the orders that were searched is one.", "The remaining notes are on the crystal's structure and ground state.", "In its magnetic order, a distortion strains the crystal by up to 1.2% and shifts atoms by up to 0.08 Å, which is averaged out in the structure that is given."]}}